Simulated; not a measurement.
{"formula": "Y2Se3", "space_group": "Fddd", "property": "effective masses", "method": {"name": "r²SCAN+rVV10 without spin–orbit coupling or phonons, as the bare bands' conductivity masses, averaged over each edge's carriers at 300 K", "program": "The DFT code and BoltzTraP2 26.3.1", "known_error": "In our tests against HSE06 with spin–orbit coupling, r²SCAN's mean masses were 8% off for the electrons of 12 semiconductors and 13% off for the holes of nine, which were mostly too light."}, "notes": ["A carrier's mass is the harmonic mean over directions.", "The distance to the next band is the least at one k-point, among the states within 0.1 eV of the edge.", "Coordinates of k are in the reciprocal axes of the conventional cell.", "The remaining notes are on the crystal's structure and ground state.", "The gap in r²SCAN+rVV10 is typically 20 to 30% too narrow, by our tests."], "structure": {"origin_choice": 2, "cell": {"a": 8.176, "b": 11.46, "c": 24.404}, "sites": [["Y", "16g", 0.125, 0.125, 0.0409], ["Y", "16g", 0.125, 0.125, 0.3779], ["Se", "16e", 0.368, 0.125, 0.125], ["Se", "32h", 0.1178, 0.3729, 0.2063]], "relaxed_in": "r²SCAN+rVV10", "starting_structure": "a calculated one from the Materials Project"}, "values": {"electron_mass_mₑ": 0.42, "electron_masses_by_direction_mₑ": {"along b": 0.34, "along a": 0.46, "along c": 0.49}, "electron_density_of_states_mass_mₑ": 0.9, "effective_density_of_conduction_states_at_300_K_per_cm3": 2.2e+19, "conduction_bottom_at": "zone-boundary point k = (0, 1, 0)", "distance_to_the_next_conduction_band_eV": 0.0, "hole_mass_mₑ": 0.88, "hole_masses_by_direction_mₑ": {"along b": 0.8, "along a": 0.84, "along c": 1.0}, "hole_density_of_states_mass_mₑ": 1.3, "effective_density_of_valence_states_at_300_K_per_cm3": 3.8e+19, "valence_top_at": "Γ", "distance_to_the_next_valence_band_eV": 0.0}, "ground_state": {"method": "r²SCAN+rVV10", "program": "dft", "energy_above_hull_meV_per_atom": 0, "magnetic_order": "none"}, "notes_on_the_results": {"notes": ["Two bands meet at the conduction bottom."]}, "run_times": {"this_property": ["r²SCAN+rVV10 single point with band energies, 6 runs (20 atoms, 25 k-points): from 13 s (bands at 26 k-points) to 55 s (bands at 320 k-points) on 16 vCPUs (AMD EPYC), summing to 3.9 min.", "BoltzTraP2, band interpolation and Boltzmann transport (20 atoms, 7 bands, 640 irreducible k-points): 8 s on 4 vCPUs (Intel Xeon).", "Together these used 63 vCPU-minutes."]}}